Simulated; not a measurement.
{"formula": "Ti2V3Si4", "space_group": "P2_1/c", "property": "optical response and colour of a metal", "method": {"name": "r²SCAN", "program": "dft", "known_error": "In our tests on 21 metals, its reflectance near 633 nm missed the measured one by 4 percentage points in the median, but by 19 to 28 in copper, TiN and AuAl₂, and in an earlier test by 38 in VN."}, "notes": ["The spectrum is that of independent particles, without local fields or spin–orbit coupling. The free electrons' damping isn't calculated, but taken as 0.1 eV. The transitions between bands are smeared by 0.1 eV, and their lifetimes, which would smooth peaks and dips, are left out.", "A reflectance is a flat surface's at normal incidence, and the colour is that of its mirror reflection in daylight. They and ε are means over polarisations. The film is free-standing and has that mean ε, and the sunlight is AM1.5G. The sphere is far smaller than the wavelength, and a value for a range is a mean over photon energy.", "The lowest plasmon is taken as the first energy at which ε₁ rises through zero with an ε₂ under 2, or under 5 if that zero is sharp. The strongest peak of energy loss can lie far higher. Over 8 eV ε₁ often grazes zero, so the plasmon can be many eV wide, and another zero could have counted. Its energy hasn't been tested against measurement."], "structure": {"cell": {"a": 6.443, "b": 6.435, "c": 6.318, "beta": 109.73}, "sites": [["Ti", "4e", 0.3122, 0.1699, 0.4418], ["V", "2a", 0, 0, 0], ["V", "4e", 0.2472, 0.6762, 0.2541], ["Si", "4e", 0.0103, 0.1293, 0.6332], ["Si", "4e", 0.4233, 0.5358, 0.6468]], "relaxed_in": "r²SCAN", "starting_structure": "a calculated one from the Alexandria database"}, "values": {"unscreened_plasma_energy_of_free_electrons_eV": 2.78, "least_unscreened_plasma_energy_over_polarisations_eV": 2.6, "polarisation_of_plasmon_and_onset": "in the direction in which the crystal conducts best", "lowest_plasmon_eV": 19.73, "interband_onset_eV": null, "reflectance_percent": {"450 nm": 45, "550 nm": 48, "633 nm": 51, "650 nm": 51}, "permittivity_at_633_nm": {"ε1": 1.5, "ε2": 18}, "interband_ε2": {"0.5 eV": 65, "0.75 eV": 53, "1 eV": 38, "1.25 eV": 28, "1.5 eV": 23, "2 eV": 18, "3 eV": 14, "5 eV": 8.6}, "colour_CIELAB": {"L*": 75, "a*": 1, "b*": 4, "C*": 4}, "sunlight_absorbed_by_an_opaque_piece_percent": 45, "daylight_through_a_10_nm_film_percent": 27, "width_of_hyperbolic_range_eV": 0.0, "absorption_of_a_small_sphere_in_water_um2_per_um3": {"400 to 700 nm": 15, "700 to 1350 nm": 5.5}, "mean_interband_ε2_from_800_to_2500_nm": 40}, "ground_state": {"method": "r²SCAN", "program": "dft", "energy_above_hull_meV_per_atom": 0, "magnetic_order": "none"}, "notes_on_the_results": {"notes": ["The free electrons' plasma energy is 2.78 eV (3.0 along b, 2.7 at 25° from c and 2.6 at 45° from a). The plasmon is given for light polarised in the direction in which the crystal conducts best. That polarisation's ε₁ first rises through zero at 0.48 eV, but with an ε₂ of 70 that is too damped to count as a plasmon. The lowest zero that is sharp, or has little loss, is the plasmon at 19.73 eV.", "Up to 8 eV, the mean ε₂ of the transitions between bands has a local peak of 12 at 7.0 eV. For light polarised in the direction in which the crystal conducts best, the ε₂ of the transitions between bands is already over 1 at 0.3 eV, the lowest energy that is looked at, so no onset is given. A clear window, in which it stays under 1 just above the plasmon, is looked for only where the plasmon lies under 5 eV.", "At 633 nm, by axis, ε is −0.28 + 18i at 52° from a, 1.9 + 18i along b and 3.0 + 18i at 32° from c. Depending on the polarisation, the reflectance runs from 50 to 52%, a contrast of 3 points by the unrounded values.", "The absorption of a small sphere of it in water has no strong, clear peak between 0.5 and 5 eV, but rises to 46 μm² per μm³ by 5 eV. The sphere's plasmon needs ε₁ near −3.5 and a small ε₂.", "From 1.29 eV to 1.98 eV, ε₁ is negative for one polarisation and positive for another, and that is the widest of several such stretches. But to count as hyperbolic it has to be larger in size than ε₂ in both, and no such range is 0.05 eV wide. Within that stretch it comes nearest at 1.55 eV, where ε is −1.5 + 23i along b and 1.5 + 21i at 17° from c."]}, "run_times": {"this_property": ["r²SCAN single point with independent-particle optics (18 atoms, 240 k-points, 120-point k-mesh for the optics, 209 bands, k·p interpolation between the k-points): 61 s on 16 vCPUs (AMD EPYC)."]}}